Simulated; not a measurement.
{"formula": "Ca2Au3Al4Si2", "space_group": "Cmmm", "property": "orbital make-up of the electronic states", "method": {"name": "r²SCAN, with Löwdin's projections of the states", "program": "our DFT code", "known_error": "In our tests on 61 crystals, our DFT code and VASP agreed within 0.05 eV on a centre and 1 point on a share nine times in ten, but another choice of orbitals often changes a share by 10 to 60% of itself, and typically moves a centre by 0.1 eV, or by 0.3 for an early metal's d and 0.7 for a metal's p."}, "notes": ["Our DFT code projects the states on free atoms' orbitals, made orthogonal by Löwdin's method, and our own script averages over energy, so counts and shares are approximate.", "A shell's centre is the mean energy of the middle 80% of its filled states, over all its element's atoms, and its marks are the means around their 10% and 90% points. Its count includes its share of the bonds, so a formally empty shell has one too.", "Energies are from the Fermi level, and states are counted down to −12 eV, or −17 for Al 3p and Si 3p. A shell may have gaps between its marks, so its centre is a mean and needn't be a level. Weight in a distant band can pull a mark far out, and the centre too.", "Densities of states are of both spins, and are converged to about 5%, except beside narrow peaks and in dips. Those at the Fermi level are averaged over about 0.1 eV, so beside a steep edge they take in its tail.", "The rest of the states lies in shells that aren't named, such as most elements' outer s, or in no orbital, as between the atoms. Most metals' empty p shells aren't projected on, so their neighbours' counts and shares take in part of that weight.", "The empty d shell of Ca is projected on for the shares, and not for the counts.", "The d shell of Ca is wide enough to take in part of the neighbours' states, so its weight at the Fermi level can be too high.", "These states are calculated without spin–orbit coupling, which would split Au 5d."], "values": {"filled_shells": {"Au 5d": {"electrons_per_atom": 9.6, "centre_eV": -5.97, "lower_mark_eV": -7.1, "upper_mark_eV": -4.7}, "Al 3p": {"electrons_per_atom": 2.4, "centre_eV": -3.69, "lower_mark_eV": -8.0, "upper_mark_eV": -0.6}, "Si 3p": {"electrons_per_atom": 3.4, "centre_eV": -3.32, "lower_mark_eV": -7.3, "upper_mark_eV": -0.9}}, "states_at_the_fermi_level_per_eV_per_atom": 0.34, "mean_states_per_eV_per_atom_in_ranges_from_the_fermi_level": {"−1.5 to 0 eV": 0.38, "−0.3 to 0 eV": 0.33, "0 to 0.3 eV": 0.31, "0 to 1.5 eV": 0.26}, "shares_at_the_fermi_level_percent": {"Al 3p": 37, "Ca 3d": 19, "Si 3p": 17, "Au 5d": 6, "the rest": 22}, "states_at_the_fermi_level_per_eV_per_atom_of_its_element": {"Ca 3d": 0.35, "Au 5d": 0.069, "Al 3p": 0.34, "Si 3p": 0.31}}, "structure": {"cell": {"a": 4.069, "b": 24.568, "c": 4.299}, "sites": [["Ca", "4i", 0, 0.1769, 0], ["Au", "2a", 0, 0, 0], ["Au", "4j", 0, 0.3754, 0.5], ["Al", "4i", 0, 0.4357, 0], ["Al", "4j", 0, 0.06, 0.5], ["Si", "4j", 0, 0.2759, 0.5]], "relaxed_in": "r²SCAN", "starting_structure": "a calculated one, made by putting other elements into a structure from the Materials Project or the Crystallography Open Database and relaxing it with the learned potential PET-OMat"}, "ground_state": {"method": "r²SCAN", "program": "our DFT code", "energy_above_hull_meV_per_atom": 0, "magnetic_order": "none"}, "notes_on_the_results": {"notes": ["Within 1.5 eV of the Fermi level the density of states, per eV and atom and averaged over about 0.1 eV, is highest (0.45) at −1.40 eV. Within 1.5 eV of the Fermi level it is lowest (0.14) at the upper end of that range."]}, "run_times": {"this_property": ["Our DFT code, r²SCAN single point with density of states, 2 runs (11 atoms, 648 k-points, 3,840-point k-mesh for the density of states): 38 to 48 s each on 16 vCPUs (AMD EPYC).", "Of these, the runs added for the analysis of the shells (methods run: r²SCAN) used 10 vCPU-minutes.", "Of these, the runs added for the analysis of the Fermi level (methods run: r²SCAN) used 13 vCPU-minutes.", "A calculation may also rest on runs that weren't added for it."]}}